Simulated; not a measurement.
{"formula": "YAm2TaO6", "space_group": "P2_1/c", "property": "magnetic ground state among collinear orders", "method": {"name": "r²SCAN", "program": "dft", "known_error": "On compounds of Ce, Yb and the actinides in our tests, it told rightly whether a magnet has a net moment or is an antiferromagnet in 29 of 41, and gave moments to 30 of 43 that have no magnetic order."}, "notes": ["The moments are spins alone, and a site's is that within a sphere whose radius is about 0.4 of its atom's shortest bond.", "The values with spin–orbit coupling rest on a further run, with no atom moved and the spins started along c. All the others leave it out.", "Nearly all the compounds of Am from which the hull is built are copies of like elements' compounds, so a missing competing phase is likelier than usual.", "A partly filled 5f shell has several states in r²SCAN, and a calculation can end in one that is up to 0.1 eV per atom above the lowest, with another gap and another ranking of the magnetic orders. In our tests against measurement, r²SCAN bound trivalent americium too weakly, by about 0.8 eV for each Am atom, and tetravalent by 0.4. So it can make americium divalent where it really isn't.", "The moments on americium are the spins alone, without the orbital moment. In trivalent americium, the usual kind, the orbital moment cancels the spin, so americium may really have no moment.", "The fillings of the 5f orbitals in these states weren't compared, so some of the difference between them may not be a coupling of the spins.", "r²SCAN puts the filled 5f levels of americium too high and the empty ones too low, so the real gap may be much wider than r²SCAN's, as it was by 1.5 to 2 eV in our tests of three dioxides.", "The ground state's two gaps alone don't show whether spin–orbit coupling has inverted the bands.", "With spin–orbit coupling a gap in r²SCAN is usually too narrow, unless the bands are inverted, so it needn't be nearer the real one than the gap without."], "caution": "Some of these results are doubtful; see the notes after them.", "structure": {"cell": {"a": 5.779, "b": 5.896, "c": 10.013, "beta": 124.8}, "sites": [["Y", "2a", 0, 0, 0], ["Am", "4e", 0.266, 0.0461, 0.7503], ["Ta", "2d", 0.5, 0, 0.5], ["O", "4e", 0.1699, 0.0271, 0.2664], ["O", "4e", 0.2763, 0.6982, 0.0499], ["O", "4e", 0.3609, 0.2258, 0.0546]], "relaxed_in": "r²SCAN", "starting_structure": "a guess, made by putting other elements into another crystal's structure, with its cell estimated from like compounds, by learned potentials and a fit to DFT's volumes"}, "values": {"magnetic_order": "antiferromagnetic", "kind_of_order_is_decided_in_this_method": true, "net_moment_μB_per_formula_unit": 0.0, "site_moments_μB": {"Am": [6.1, -6.1]}, "with_spin_orbit": {"sizes_of_spin_moments_μB": {"Am": 5.9}}, "without_it_on_the_same_k_points": {"sizes_of_spin_moments_μB": {"Am": 6.1}}, "list_of_orders": [{"order": "the ground state's order (spins opposed in all of the Am–Am pairs at 4.00 Å, all at 4.15 Å, none at 5.55 Å, none at 5.59 Å and none at 5.90 Å)", "energy_meV_per_magnetic_atom": -20}, {"order": "spins opposed in all of the Am–Am pairs at 4.00 Å, half at 4.15 Å, none at 5.55 Å, all at 5.59 Å and none at 5.90 Å", "energy_meV_per_magnetic_atom": -10.7}, {"order": "spins opposed in half of the Am–Am pairs at 4.00 Å, half at 4.15 Å, half at 5.55 Å, half at 5.59 Å and none at 5.90 Å", "energy_meV_per_magnetic_atom": -9.1}, {"order": "spins opposed in none of the Am–Am pairs at 4.00 Å, half at 4.15 Å, all at 5.55 Å, none at 5.59 Å and none at 5.90 Å", "energy_meV_per_magnetic_atom": -8.4}, {"order": "spins opposed in none of the Am–Am pairs at 4.00 Å, all at 4.15 Å, all at 5.55 Å, all at 5.59 Å and none at 5.90 Å", "energy_meV_per_magnetic_atom": -8.3}, {"order": "parallel spins", "energy_meV_per_magnetic_atom": 0}]}, "ground_state": {"method": "r²SCAN", "program": "dft", "energy_above_hull_meV_per_atom": 0}, "notes_on_the_results": {"notes": ["By their coarse meshes of k-points, the list's energies can be several meV off.", "Spins are opposed in all of the Am–Am pairs at 4.00 Å and in all at 4.15 Å. The spins form alternating (011) layers, 2.4 Å apart. The pairs that O bridges at over 140° are Am–O–Am at 5.55 Å (159°) and 5.59 Å (160°), all parallel.", "This is the lowest state found from 13 collinear starts. The list's distances and energies, per Am, are from rougher runs with fewer k-points, on the structure relaxed from parallel spins. With the full k-points, and relaxed only where that promised a gain, this state lies 20 meV per Am below parallel spins. Relaxing this order promised next to no gain, so its structure is the one to which the parallel start relaxed. The list leaves out further states, from −8.2 up."]}}